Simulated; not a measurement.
{"formula": "Ti2Co5AlB2", "space_group": "P4/mbm", "property": "relaxed structure and formation energy", "method": {"name": "r²SCAN", "program": "dft", "known_error": "On magnetic metals in our tests, it missed measured formation enthalpies by 0.08 eV per atom and volumes by 2% on average. Its competing phases and elements may have used any of our builds. Put on one zero, their energies agreed within 0.13 meV per atom in nine of ten, but about one magnetic run in fifty ended in another state."}, "notes": ["A learned potential took the relaxation's first steps, and DFT finished it. No distortion of lower symmetry was looked for, except any that an order of spins or orbitals brings, so the crystal may be unstable against one.", "The hull is built from a list of measured and predicted phases of these elements, in the same method. Most of those were relaxed by a learned potential and then loosely by DFT, which in a few left the potential's cell as it was.", "In our tests the cohesive energies of 22 transition metals missed by 0.4 eV per atom on average, and a compound carries its elements' errors in proportion.", "The states at the Fermi level are averaged over about 0.1 eV.", "A label such as Co1 counts that element's sites, in the structure's order.", "Our list of phases has no other structure of this formula, so none was compared.", "r²SCAN puts the magnetic metals Cr, Fe and Co too low in energy beside many of their compounds, so one that has been made can seem unstable, most of all where that element is among its competing phases. In our tests, the formation energies of CoSb, Co₂P, Zr₂Co, HfCo₂, FeGe, FeSi and Cr₃Si lay about 0.1 to 0.2 eV per atom above measured ones, but those of Pt's alloys with Cr or Fe (CrPt₃, FePt, FePt₃ and Fe₃Pt) lay about as far below.", "r²SCAN can give a metal moments that are too large, or that the real one lacks, and can choose the wrong order."], "structure": {"cell": {"a": 8.481, "c": 2.898}, "sites": [["Ti", "4g", 0.1758, 0.6758, 0], ["Co", "2c", 0, 0.5, 0.5], ["Co", "8j", 0.0699, 0.2203, 0.5], ["Al", "2a", 0, 0, 0], ["B", "4g", 0.3792, 0.8792, 0]], "relaxed_in": "r²SCAN", "before_relaxation": {"source": "a calculated one from the Alexandria database", "space_group": "P4/mbm", "cell": {"a": 8.449, "c": 2.972}, "sites": [["Ti", "4g", 0.176, 0.676, 0], ["Co", "2c", 0, 0.5, 0.5], ["Co", "8j", 0.07, 0.2206, 0.5], ["Al", "2a", 0, 0, 0], ["B", "4g", 0.3783, 0.8783, 0]]}}, "values": {"formation_energy_eV_per_atom": -0.535, "energy_above_hull_meV_per_atom": 41, "cohesive_energy_eV_per_atom": 5.43, "band_gap_eV": 0.0, "states_at_fermi_level_per_eV_per_atom": 0.41, "unenhanced_sommerfeld_coefficient_mJ_per_K2_per_mol_of_atoms": 0.96, "density_g_per_cm3": 6.99, "volume_Å3_per_atom": 10.42, "magnetic_order": "ferromagnetic", "kind_of_order_is_decided_in_this_method": true, "net_moment_μB_per_formula_unit": 1.47, "dimensions_of_bonding": 3, "is_polar": false, "nearest_neighbours_Å": {"Co–B": 2.03, "Co–Al": 2.44, "Ti–B": 2.44}, "neighbours": {"Ti": "3 B (1 at 2.44 and 2 at 2.56 Å), 10 Co (2 at 2.56, 4 at 2.63 and 4 at 2.69 Å) and 2 Ti at 2.90 Å", "Co1": "4 B at 2.05 Å, 4 Co at 2.45 Å and 4 Ti at 2.56 Å", "Co2": "2 B at 2.03 Å (91° apart), 2 Al at 2.44 Å, 4 Co (1 at 2.45, 1 at 2.52 and 2 at 2.77 Å) and 4 Ti (2 at 2.63 and 2 at 2.69 Å)", "Al": "8 Co at 2.44 Å [cube]", "B": "6 Co (4 at 2.03 and 2 at 2.05 Å) and 3 Ti (1 at 2.44 and 2 at 2.56 Å)"}, "shortest_distances_of_other_pairs_Å": {"Al–Al": 2.9, "Ti–Al": 3.13}, "lowest_mixture_of_other_formulas": [{"formula": "Co2TiAl", "space_group": "Fm-3m", "share_of_atoms": 0.4, "formation_energy_eV_per_atom": -0.604, "structure_is_from": "the Materials Project"}, {"formula": "TiB2", "space_group": "P6/mmm", "share_of_atoms": 0.3, "formation_energy_eV_per_atom": -1.115, "structure_is_from": "the Materials Project"}, {"formula": "Co", "share_of_atoms": 0.3}], "energy_above_that_mixture_meV_per_atom": 41}, "notes_on_the_results": {"notes": ["The formation energy is relative to ω-Ti (lower in r²SCAN than its usual form), ferromagnetic fcc Co (lower in r²SCAN than its usual form), fcc Al and α-rhombohedral B.", "The relaxed crystal is itself among the listed phases, one from Alexandria."]}, "run_times": {"relaxation_and_ground_state": ["The learned potential PET-OMat, first guess at the structure, which DFT may not use (20 atoms): 10 s on 4 vCPUs (AMD EPYC).", "r²SCAN single point, 2 runs (20 atoms): 25 s (224 k-points, light settings) and 39 s (40 k-points, spin-polarised) on 4 vCPUs (Intel Xeon).", "r²SCAN single point, 18 runs (spin-polarised): from 9 s (20 atoms, 256 k-points, light settings) to 2.0 min (80 atoms, 108 k-points) on 16 vCPUs, summing to 9.6 min.", "r²SCAN relaxation, 6 runs (spin-polarised): from 25 s (20 atoms, 432 k-points, 4 steps) to 5.5 min (80 atoms, 64 k-points, 7 steps) on 16 vCPUs (AMD EPYC), summing to 8.7 min.", "r²SCAN single point, 3 runs (40 atoms, spin-polarised, light settings): from 84 s (128 k-points) to 6.5 min (162 k-points) on 16 vCPUs (AMD EPYC), summing to 9.4 min.", "r²SCAN single point with band energies (20 atoms, 432 k-points, bands at 133 k-points, spin-polarised): 30 s on 16 vCPUs (AMD EPYC).", "Together these used 7.6 vCPU-hours."]}}